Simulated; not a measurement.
{"property": "binding of a point defect to a dislocation", "host": "SiC", "host_structure": "4H", "dislocation": "basal 30° Shockley partial", "burgers_vector": "1/3⟨1-100⟩, 1.78 Å long", "line": "⟨11-20⟩", "glide_plane": "(0001)", "core": "C core", "form": "glide set, with its core atoms paired along the line", "defect": "interstitial F", "series": ["Interstitials at the basal 30° Shockley partial (C core) in 4H-SiC, by defect", "Interstitial F at the dislocations of 4H-SiC, by dislocation"], "definition": "The defect's energy in the perfect crystal less that at its best place found at the core, each over the same cell without it, so that a positive value means attraction. The defect is defined by the atoms added and removed, and may take any shape. The main value has the Fermi level at the middle of each method's own gap, and on each side the charge that HSE06 makes stable there, among those found. The cores' own bands keep their filling.", "cell": "A periodic cell of 896 atoms, 12.3 Å long along the line, has two straight dislocations of opposite sign, joined by a ribbon of single Shockley stacking fault. Each lies 17 Å from the nearest other, and the cell was strained to cancel its mean stress, except along the line. The two cores are chemically unlike. One dislocation takes the defect.", "method": "Plane-wave PAW DFT in our DFT code, at 0 K, with no vibrations or spin–orbit coupling. Every run has a cutoff of 330 eV (the middle of its fade, and below the program's default for many elements) and Gaussian smearing of 0.01 eV. r²SCAN relaxed the structures, at its own lattice. The values in HSE06 and a dielectric-dependent r²SCAN hybrid (15.1% exact exchange, which is 1/ε∞ in r²SCAN) are single points on those. Each supercell's energy follows our DFT code's search for lower electronic states, magnetic ones included. The reference is a perfect supercell of 896 atoms with the same length along the line. Forces are under 0.02 eV/Å, at the k-point (¼, ¼, ¼). Charged cells have Kumagai and Oba's correction, with r²SCAN's static permittivity (a mean of 10.0), and the two cells are aligned by the potential at the atoms farthest from the cores. A charge counts only where our own test finds its carriers bound to the defect, and not spread through the cell or along a core. A carrier that only a hybrid's own relaxation would trap is missed.", "search": "At the core the learned potential PET-MAD made 96 relaxations, from unlike hollows and other places and from random leaps. At each charge of the main search another learned potential relaxed 76 starts. DFT relaxed 8 structures: the lowest of those, and at other charges its own lowest and some with a bond opened. The perfect crystal was searched likewise, with 12 in DFT.", "known_errors": "This kind of calculation missed its small check against measurements. In Si, r²SCAN binds neutral O 44% and neutral B 90% more strongly than measured, and neutral Au 53% more weakly, though measurements average over sites. A weaker check of sites, mostly against images of nitride alloys, passed with 9 of 10: in eight cases in GaN, AlN and diamond (four from one experiment) r²SCAN puts the solute on the observed side of the core, as its size alone would, and in GaN it picks the dislocation that gathers more Al, but not the one that gathers more Mg. Binding energies in other hosts, and the charge levels, are unchecked. In 15 repeats, a cell with 1.8 times the atoms changed r²SCAN's binding by 0.025 eV (3%) on average, and by up to 0.08 eV (20%) for a charged dopant in GaAs. In 5, a longer line changed it by 0.016 eV (1%) on average. In 29 random cases, two searches from different seeds, one twice as wide and neither with exchanges of atoms, gave main values within 0.05 eV in 25. For a vacancy and an interstitial in SiC they differed by 0.6 and 0.7 eV (19 and 66%). In 6 cases the energy at some charge differed by over 0.1 eV, so the other charges and the levels are less sure. On 67 bindings in 14 semiconductors, r²SCAN in VASP differed by 0.024 eV (2%) on average, and at most by 0.18 eV (43%), for Cu in InP. That leaves out five in which VASP ended in another spin state, and those in which it gave no value. In 58 tests of r²SCAN, PBEsol and RPBE on small cells, these settings gave forces within 0.5% of those at 600 eV with the default cores.", "charge": {"at_the_core": -1, "in_the_perfect_crystal": -1}, "binding_energy_eV": {"r²SCAN": 3.63, "HSE06": 3.58, "dielectric-dependent r²SCAN hybrid": 3.62}, "agreement": "All find attraction. They span 0.05 eV, or 1% of their mean size.", "by_charge": {"+3": {"r²SCAN at the core": "changes the other dislocation's bonds, probably by passing carriers to it", "r²SCAN in the perfect crystal": "not calculated"}, "+1": {"r²SCAN at the core": "1 Si at 1.66 Å, 0.0 μB", "r²SCAN in the perfect crystal": "1 C + 1 Si at 1.49–1.68 Å, 0.0 μB", "binding_eV": {"r²SCAN": 3.52, "HSE06": 3.33}}, "0": {"r²SCAN at the core": "1 Si at 1.68 Å, 1.0 μB", "r²SCAN in the perfect crystal": "1 Si + 1 C at 1.61–2.00 Å, 1.0 μB, and metastable, as freeing carriers to a band gains 0.51 eV"}, "−1": {"r²SCAN at the core": "2 Si at 1.88–2.04 Å, 0.0 μB", "r²SCAN in the perfect crystal": "3 Si + 6 C at 1.86–2.29 Å, 0.0 μB", "binding_eV": {"r²SCAN": 3.63, "HSE06": 3.58}}, "−3": {"r²SCAN at the core": "leaves electrons in a band", "r²SCAN in the perfect crystal": "not calculated"}}, "charge_levels": {"about": "Transitions between the charges that count, in eV above the perfect crystal's valence edge, so with no shallow, hydrogen-like ones. HSE06 has only the charges that r²SCAN makes stable in or near its gap, at the core or in the crystal. The core's are given only within the window in which the clean core stays neutral, as judged by the clean array's bands and by opening a bond to trap two carriers. Here it's narrowed by a deeper trap, which separate runs found by relaxing a guest's charged form without the guest.", "r²SCAN": {"crystal's_gap": 2.61, "in_the_perfect_crystal": {"+1/−1": 0.52}, "window": [0.44, 1.7], "at_the_core": {"0/−1": 0.51}, "binding_eV_with_the_Fermi_level_at_the_window's_ends": [3.54, 3.63]}, "HSE06": {"crystal's_gap": 3.14, "in_the_perfect_crystal": {"+1/−1": 0.96}, "window": [0.46, 2.39], "at_the_core": {"+1/0": 0.82, "0/−1": 0.85}, "binding_eV_with_the_Fermi_level_at_the_window's_ends": [3.33, 3.58]}}, "structures_in_r²SCAN": {"about": "Of the main states. Atoms are given in Å from the guest, with z along the line, and at the core y normal to (0001). The crystal's nearest neighbours are 1.89 Å apart. An interstitial's clean site is the six nearest atoms of the clean cell. A Löwdin charge depends on its basis, and suits only a comparison of the two places.", "clean_core": {"period_ang": 6.16, "in_6.16_ang_of_line": {"rings_of_3_4_5_or_7_atoms": {"5": 3}, "atoms_without_their_four_usual_neighbours": {"C bonded to 1 C and 3 Si": 2}}, "shortest_and_longest_bonds_ang": {"Si–C": [1.81, 1.98], "C–C": [1.74, 1.74]}, "least_and_greatest_bond_angle_deg": [89, 128]}, "at_the_core": {"ang_from_the_core's_middle": 0.1, "side": "level with its middle", "clean_site's_Voronoi_volume_percent_over_the_crystal's": 2.8, "electron's_potential_energy_at_the_clean_site_over_the_far_atoms'_eV": -0.27, "nearest_atoms": "2 Si at 1.88–2.04 Å", "host_atoms_that_moved_over_0.3_bonds": 0, "Lowdin_charge_e": -0.5, "moment_added_to_the_cell_muB": 0.0, "charge_correction_eV": 0.07, "atoms": ["F 0.00 0.00 0.00", "Si 1.40 0.12 1.25", "Si -1.54 0.12 -1.33", "C -0.08 -0.63 2.32", "C -0.02 -0.63 -2.34", "Si 1.60 0.13 -1.93", "C 2.45 -0.47 -0.30", "Si -1.69 0.13 1.88", "C -2.50 -0.49 0.24", "C 1.34 2.04 0.94", "C -1.45 2.01 -0.99", "Si -0.50 2.61 0.64", "Si -0.02 -2.42 -1.64", "Si -0.05 -2.41 1.65", "C 0.79 -2.93 -0.02", "C 1.36 2.03 -2.17", "C -1.47 2.01 2.11"]}, "in_the_perfect_crystal": {"nearest_atoms": "3 Si + 6 C at 1.86–2.29 Å", "host_atoms_that_moved_over_0.3_bonds": 0, "Lowdin_charge_e": -0.44, "moment_added_to_the_cell_muB": 0.0, "charge_correction_eV": 0.07, "atoms": ["F 0.00 0.00 0.00", "Si -0.88 -0.63 1.52", "Si -0.88 -0.63 -1.52", "Si 1.75 -0.63 0.00", "C -0.93 1.31 -1.60", "C -0.93 1.31 1.60", "C 1.85 1.31 0.00", "C 0.93 -1.33 1.61", "C 0.93 -1.33 -1.61", "C -1.87 -1.33 0.00", "Si 0.89 1.89 1.54", "Si 0.89 1.89 -1.54", "Si -1.78 1.89 0.00"]}}, "run_times": ["r²SCAN relaxation of the host alone in the dipole's cell, with a search for lower electronic states, in our DFT code (896 atoms): 552 s on 32 vCPUs (AMD EPYC).", "a search of a defect's sites and shapes, with the learned potential PET-MAD, 2 runs (896 atoms): 432 to 647 s each on 16 vCPUs (AMD EPYC, Intel Xeon).", "r²SCAN relaxation of the defect in the dipole's cell, with a search for lower electronic states, in our DFT code, 8 runs (897 atoms): 36 to 124 s each on one H100.", "relaxations with a learned potential, and not DFT, 10 runs (897 atoms): 15 to 30 s each on one shared H100.", "r²SCAN relaxation of the host after the guest has left, in the dipole's cell, with a search for lower electronic states, in our DFT code (896 atoms): 36 s on one H100.", "HSE06 single point of the defect in the dipole's cell, with a search for lower electronic states, in our DFT code, 3 runs (897 atoms): 61 to 62 s each on one H100.", "HSE06 single point of the host alone in the dipole's cell, with a search for lower electronic states, in our DFT code (896 atoms): 57 s on one H200.", "r²SCAN relaxation of carriers that the clean core traps, in the dipole's cell, with a search for lower electronic states, in our DFT code, 2 runs (896 atoms): 652 to 792 s each on 32 vCPUs (AMD EPYC).", "HSE06 single point of carriers that the clean core traps, in the dipole's cell, with a search for lower electronic states, in our DFT code (896 atoms): 57 s on one H200.", "dielectric-dependent r²SCAN hybrid single point of the defect in the dipole's cell, with a search for lower electronic states, in our DFT code (897 atoms): 90 s on one H100.", "dielectric-dependent r²SCAN hybrid single point of the host alone in the dipole's cell, with a search for lower electronic states, in our DFT code (896 atoms): 78 s on one H200.", "r²SCAN relaxation of the host alone in the perfect supercell, with a search for lower electronic states, in our DFT code (896 atoms): 455 s on 32 vCPUs (AMD EPYC).", "r²SCAN relaxation of the defect in the perfect supercell, with a search for lower electronic states, in our DFT code, 12 runs (897 atoms): 33 to 82 s each on one H100.", "HSE06 single point of the defect in the perfect supercell, with a search for lower electronic states, in our DFT code, 2 runs (897 atoms): 63 s each on one H100.", "HSE06 single point of the host alone in the perfect supercell, with a search for lower electronic states, in our DFT code (896 atoms): 61 s on one H200.", "dielectric-dependent r²SCAN hybrid single point of the defect in the perfect supercell, with a search for lower electronic states, in our DFT code (897 atoms): 87 s on one H100.", "dielectric-dependent r²SCAN hybrid single point of the host alone in the perfect supercell, with a search for lower electronic states, in our DFT code (896 atoms): 88 s on one H100."]}